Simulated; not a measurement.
{"formula": "Sr8AuN4", "space_group": "R-3m", "property": "relaxed structure and formation energy", "method": {"name": "r²SCAN+rVV10", "program": "dft"}, "notes": ["A learned potential took the relaxation's first steps, and DFT finished it. No distortion of lower symmetry was looked for, except any that an order of spins or orbitals brings, so the crystal may be unstable against one.", "The values with spin–orbit coupling rest on a further run, with no atom moved. All the others leave it out.", "The hull is built from a list of measured and predicted phases of these elements, in the same method. Most of those were relaxed by a learned potential and then loosely by DFT, which in a few left the potential's cell as it was.", "In our tests the cohesive energies of 22 transition metals missed by 0.4 eV per atom on average, and a compound carries its elements' errors in proportion.", "The states at the Fermi level are averaged over about 0.1 eV.", "A label such as Sr1 counts that element's sites, in the structure's order.", "The formation energy is relative to fcc Sr (ferromagnetic in r²SCAN+rVV10, unlike the real metal; the moments lower that metal by about 8 meV per Sr atom), fcc Au and N₂ molecules.", "Our list of phases has no other structure of this formula, so none was compared."], "values": {"formation_energy_eV_per_atom": -0.737, "energy_above_hull_meV_per_atom": 0, "cohesive_energy_eV_per_atom": 3.7, "band_gap_eV": 0.0, "states_at_fermi_level_per_eV_per_atom": 0.22, "unenhanced_sommerfeld_coefficient_mJ_per_K2_per_mol_of_atoms": 0.52, "density_g_per_cm3": 4.34, "volume_Å3_per_atom": 28.05, "magnetic_order": "none", "formation_energy_with_spin_orbit_eV_per_atom": -0.733, "band_gap_with_spin_orbit_eV": 0.0, "states_at_fermi_level_with_spin_orbit_per_eV_per_atom": 0.25, "dimensions_of_bonding": 3, "is_polar": false, "nearest_neighbours_Å": {"Sr–N": 2.59, "Sr–Au": 3.14}, "neighbours": {"Sr1": "3 N at 2.59 Å [SrN₃, with angles of 95°]", "Sr2": "3 N at 2.60 Å and 1 Au at 3.14 Å [SrN₃, with angles of 95°]", "Au": "6 Sr at 3.14 Å [octahedron, angles 75 to 105°]", "N1": "6 Sr at 2.60 Å [NSr₆ octahedron, angles 85 to 95°]", "N2": "6 Sr (2 at 2.59 and 4 at 2.60 Å) [NSr₆ octahedron, angles 85 to 95°]"}, "shortest_distances_of_other_pairs_Å": {"Sr–Sr": 3.5}, "lowest_mixture_of_other_formulas": [{"formula": "Sr2N", "space_group": "R-3m", "share_of_atoms": 0.692, "formation_energy_eV_per_atom": -0.724, "structure_is_from": "the Materials Project"}, {"formula": "Sr2AuN", "space_group": "Cmcm", "share_of_atoms": 0.308, "formation_energy_eV_per_atom": -0.762, "structure_is_from": "the Materials Project"}], "energy_above_that_mixture_meV_per_atom": -2}, "structure": {"cell": {"a": 7.669, "c": 21.478}, "sites": [["Sr", "6c", 0, 0, 0.2295], ["Sr", "18h", 0.1666, 0.8334, 0.5634], ["Au", "3a", 0, 0, 0], ["N", "3b", 0, 0, 0.5], ["N", "9d", 0.5, 0, 0.5]], "relaxed_in": "r²SCAN+rVV10", "before_relaxation": {"source": "a calculated one from the Alexandria database", "space_group": "R-3m", "cell": {"a": 7.756, "c": 21.791}, "sites": [["Sr", "6c", 0, 0, 0.229], ["Sr", "18h", 0.1666, 0.8334, 0.563], ["Au", "3a", 0, 0, 0], ["N", "3b", 0, 0, 0.5], ["N", "9d", 0.5, 0, 0.5]]}}, "notes_on_the_results": {"notes": ["Through its 3 N, each Sr shares edges with 3 Sr, and corners with 9 Sr (Sr–N–Sr 95 to 180°). That count leaves out Au.", "The relaxed crystal is itself among the listed phases, one from Alexandria.", "No moments survive from a start with parallel spins. The first, coarse run had moments, which died in the relaxation."], "on_the_method": {"known_error": "On compounds with a large volume per atom in our tests, it missed measured formation enthalpies by 0.06 eV per atom and volumes by 1.7% on average. Its competing phases and elements may have used any of our builds. Put on one zero, their energies agreed within 0.13 meV per atom in nine of ten, but about one magnetic run in fifty ended in another state."}}, "run_times": {"relaxation_and_ground_state": ["The learned potential PET-MAD, first guess at the structure, which DFT may not use (13 atoms): 15 s on 4 vCPUs (AMD EPYC).", "r²SCAN+rVV10 single point, 2 runs (13 atoms): 7 s (108 k-points, light settings) and 16 s (3×3×3 k-mesh, spin-polarised) on 4 vCPUs (AMD EPYC).", "r²SCAN+rVV10 single point, 2 runs (13 atoms): 10 s (108 k-points, spin-polarised, light settings) and 11 s (320 k-points) on 16 vCPUs (AMD EPYC).", "r²SCAN+rVV10 relaxation (13 atoms, 100 k-points, spin-polarised, 5 steps): 13 s on 16 vCPUs (AMD EPYC).", "r²SCAN+rVV10 single point with band energies (13 atoms, 5×5×5 k-mesh, bands at 90 k-points): 15 s on 16 vCPUs (AMD EPYC).", "r²SCAN+rVV10 single point with density of states (13 atoms, 4×4×4 k-mesh, 8×8×8 k-mesh for the density of states): 13 s on 16 vCPUs (AMD EPYC).", "r²SCAN+rVV10+SOC single point with density of states (13 atoms, 4×4×4 k-mesh, 8×8×8 k-mesh for the density of states): 26 s on 16 vCPUs (AMD EPYC).", "Together these used 26 vCPU-minutes."]}}